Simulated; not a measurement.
{"formula": "Pd6CuAg", "space_group": "P4/mmm", "property": "relaxed structure and formation energy", "method": {"name": "r²SCAN", "program": "dft", "known_error": "On alloys and other crystals with few anions or none in our tests, it missed measured formation enthalpies by 0.05 eV per atom and volumes by 1.5% on average. Its competing phases and elements may have used any of our builds. Put on one zero, their energies agreed within 0.13 meV per atom in nine of ten, but about one magnetic run in fifty ended in another state."}, "notes": ["A learned potential took the relaxation's first steps, and DFT finished it. No distortion of lower symmetry was looked for, except any that an order of spins or orbitals brings, so the crystal may be unstable against one.", "The hull is built from a list of measured and predicted phases of these elements, in the same method. Most of those were relaxed by a learned potential and then loosely by DFT, which in a few left the potential's cell as it was.", "In our tests the cohesive energies of 22 transition metals missed by 0.4 eV per atom on average, and a compound carries its elements' errors in proportion.", "The states at the Fermi level are averaged over about 0.1 eV.", "A label such as Pd1 counts that element's sites, in the structure's order.", "The formation energy is relative to fcc Pd (ferromagnetic in r²SCAN, unlike the real metal; the moments lower that metal by about 10 meV per Pd atom), fcc Cu and fcc Ag.", "Our list of phases has no other structure of this formula, so none was compared."], "caution": "Some of these results are doubtful; see the notes after them.", "values": {"formation_energy_eV_per_atom": -0.043, "energy_above_hull_meV_per_atom": 7, "cohesive_energy_eV_per_atom": 3.96, "band_gap_eV": 0.0, "states_at_fermi_level_per_eV_per_atom": 1.09, "unenhanced_sommerfeld_coefficient_mJ_per_K2_per_mol_of_atoms": 2.57, "density_g_per_cm3": 11.37, "volume_Å3_per_atom": 14.78, "magnetic_order": "ferromagnetic", "kind_of_order_is_decided_in_this_method": false, "net_moment_μB_per_formula_unit": 0.56, "dimensions_of_bonding": 3, "is_polar": false, "nearest_neighbours_Å": {"Pd–Cu": 2.7, "Pd–Pd": 2.7, "Pd–Ag": 2.75}, "neighbours": {"Pd1": "8 Pd at 2.70 Å and 4 Cu at 2.75 Å [cuboctahedron]", "Pd2": "4 Ag at 2.75 Å and 8 Pd at 2.81 Å [cuboctahedron]", "Pd3": "8 Pd (2 at 2.70, 4 at 2.75 and 2 at 2.81 Å), 2 Cu at 2.70 Å and 2 Ag at 2.81 Å [cuboctahedron]", "Cu": "12 Pd (8 at 2.70 and 4 at 2.75 Å) [cuboctahedron]", "Ag": "12 Pd (4 at 2.75 and 8 at 2.81 Å) [cuboctahedron]"}, "shortest_distances_of_other_pairs_Å": {"Cu–Cu": 3.89, "Ag–Ag": 3.89, "Cu–Ag": 3.9}, "lowest_mixture_of_other_formulas": [{"formula": "Pd", "share_of_atoms": 0.5}, {"formula": "PdAg", "space_group": "R-3m", "share_of_atoms": 0.25, "formation_energy_eV_per_atom": -0.076, "structure_is_from": "the Materials Project"}, {"formula": "PdCu", "space_group": "Pm-3m", "share_of_atoms": 0.25, "formation_energy_eV_per_atom": -0.124, "structure_is_from": "the Materials Project"}], "energy_above_that_mixture_meV_per_atom": 7}, "structure": {"cell": {"a": 3.894, "c": 7.8}, "sites": [["Pd", "1a", 0, 0, 0], ["Pd", "1b", 0, 0, 0.5], ["Pd", "4i", 0, 0.5, 0.2404], ["Cu", "1c", 0.5, 0.5, 0], ["Ag", "1d", 0.5, 0.5, 0.5]], "relaxed_in": "r²SCAN", "before_relaxation": {"source": "a calculated one from the Alexandria database", "space_group": "P4/mmm", "cell": {"a": 3.95, "c": 7.864}, "sites": [["Pd", "1a", 0, 0, 0], ["Pd", "1b", 0, 0, 0.5], ["Pd", "4i", 0, 0.5, 0.2406], ["Cu", "1c", 0.5, 0.5, 0], ["Ag", "1d", 0.5, 0.5, 0.5]]}}, "notes_on_the_results": {"notes": ["The relaxed crystal is itself among the listed phases, one from Alexandria.", "The magnetic order is undecided, since the lowest states are too close to rank with confidence. DFT often gives a metal weak moments that the real one lacks, so this one's may not be real."]}, "run_times": {"relaxation_and_ground_state": ["The learned potential PET-MAD, first guess at the structure, which DFT may not use (8 atoms): 13 s on 4 vCPUs (Intel Xeon).", "r²SCAN single point, 11 runs (8 atoms): from 8 s (294 k-points, light settings) to 38 s (810 k-points, spin-polarised) on 4 vCPUs (AMD EPYC), summing to 3.4 min.", "r²SCAN relaxation (8 atoms, 300 k-points, 5 steps): 17 s on 4 vCPUs (AMD EPYC).", "r²SCAN relaxation, 2 runs (8 atoms, 810 k-points, 4 steps): 8 s and 21 s (spin-polarised) on 16 vCPUs (AMD EPYC).", "r²SCAN single point with band energies (8 atoms, 810 k-points, bands at 175 k-points, spin-polarised): 20 s on 16 vCPUs (AMD EPYC).", "Together these used 29 vCPU-minutes."]}}